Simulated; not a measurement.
{"formula": "Rb2MnSc2S6", "space_group": "C2/m", "property": "relaxed structure and formation energy", "method": {"name": "r²SCAN", "program": "dft", "known_error": "On compounds other than oxides and halides in our tests, it missed measured formation enthalpies by 0.06 eV per atom and volumes by 1.6% on average. Its competing phases and elements may have used any of our builds. Put on one zero, their energies agreed within 0.13 meV per atom in nine of ten, but about one magnetic run in fifty ended in another state."}, "notes": ["A learned potential took the relaxation's first steps, and DFT finished it. No distortion of lower symmetry was looked for, except any that an order of spins or orbitals brings, so the crystal may be unstable against one.", "The hull is built from a list of measured and predicted phases of these elements, in the same method. Most of those were relaxed by a learned potential and then loosely by DFT, which in a few left the potential's cell as it was.", "In our tests the cohesive energies of 22 transition metals missed by 0.4 eV per atom on average, and a compound carries its elements' errors in proportion.", "A label such as S1 counts that element's sites, in the structure's order.", "Our list of phases has no other structure of this formula, so none was compared.", "r²SCAN can choose the wrong magnetic order, or give one to a crystal that really has none."], "caution": "Some of these results are doubtful; see the notes after them.", "values": {"formation_energy_eV_per_atom": -1.648, "energy_above_hull_meV_per_atom": 31, "cohesive_energy_eV_per_atom": 4.42, "band_gap_eV": 0.94, "gap_is_direct": false, "least_direct_gap_eV": 1.05, "density_g_per_cm3": 3.1, "volume_Å3_per_atom": 24.73, "magnetic_order": "ferromagnetic", "kind_of_order_is_decided_in_this_method": false, "net_moment_μB_per_formula_unit": 3.0, "dimensions_of_bonding": 3, "is_polar": false, "nearest_neighbours_Å": {"Mn–S": 2.4, "Sc–S": 2.58, "Rb–S": 3.27}, "neighbours": {"Rb": "6 S (2 at 3.27, 2 at 3.30 and 2 at 3.33 Å)", "Mn": "6 S at 2.40 Å [MnS₆ octahedron]", "Sc": "6 S (4 at 2.58 and 2 at 2.59 Å) [ScS₆ octahedron, angles 81 to 95°]", "S1": "1 Mn at 2.40 Å, 2 Sc at 2.58 Å and 2 Rb at 3.27 Å", "S2": "1 Mn at 2.40 Å, 2 Sc at 2.58 and 2.59 Å and 2 Rb at 3.30 and 3.33 Å"}, "shortest_distances_of_other_pairs_Å": {"Rb–Rb": 3.62, "Mn–Sc": 3.65, "Sc–Sc": 3.67}, "lowest_mixture_of_other_formulas": [{"formula": "RbSc3S5", "space_group": "Pnma", "share_of_atoms": 0.477, "formation_energy_eV_per_atom": -2.147, "structure_is_by_analogy": true}, {"formula": "Rb2Mn3S4", "space_group": "Ibam", "share_of_atoms": 0.273, "formation_energy_eV_per_atom": -1.313, "structure_is_from": "the Materials Project"}, {"formula": "Rb2S5", "space_group": "P2_12_12_1", "share_of_atoms": 0.159, "formation_energy_eV_per_atom": -0.722, "structure_is_from": "the Materials Project"}, {"formula": "RbScS2", "space_group": "R-3m", "share_of_atoms": 0.091, "formation_energy_eV_per_atom": -1.994}], "energy_above_that_mixture_meV_per_atom": 31}, "structure": {"cell": {"a": 6.38, "b": 10.976, "c": 8.09, "beta": 106.16}, "sites": [["Rb", "4g", 0, 0.1718, 0], ["Mn", "2c", 0, 0, 0.5], ["Sc", "4h", 0, 0.3327, 0.5], ["S", "4i", 0.2497, 0, 0.3255], ["S", "8j", 0.2189, 0.155, 0.6762]], "relaxed_in": "r²SCAN", "before_relaxation": {"source": "a calculated one from the Alexandria database", "space_group": "C2/m", "cell": {"a": 6.399, "b": 10.992, "c": 8.123, "beta": 106.13}, "sites": [["Rb", "4g", 0, 0.1714, 0], ["Mn", "2c", 0, 0, 0.5], ["Sc", "4h", 0, 0.3325, 0.5], ["S", "4i", 0.2491, 0, 0.3259], ["S", "8j", 0.2186, 0.1546, 0.676]]}}, "notes_on_the_results": {"notes": ["Another state ties with parallel spins, which are shown by convention.", "Through its 6 S, Mn shares edges with 6 Sc. Through its 6 S, Sc shares edges with 3 Mn and 3 Sc. That count leaves out Rb.", "The formation energy is relative to bcc Rb, antiferromagnetic δ-Mn (lower in r²SCAN than its usual form), hcp Sc (ferromagnetic in r²SCAN, unlike the real metal; the moments lower that metal by about 40 meV per Sc atom) and orthorhombic S₈.", "The magnetic order is undecided, since the lowest states are too close to rank with confidence.", "The band gap is indirect, from Γ to a point near k = (0.21, 0.57, 0.15). Both edges of the gap belong to the majority spin. The least direct gap within one spin lies at the zone-boundary point k = (0, 0, 0.5). Here k is in the reciprocal axes of the conventional cell.", "Without a U, the gap in r²SCAN of a compound with moments on an open d shell can be several times too narrow."]}, "run_times": {"relaxation_and_ground_state": ["The learned potential PET-OMat, first guess at the structure, which DFT may not use (11 atoms): 8 s on 4 vCPUs (AMD EPYC).", "r²SCAN single point, 5 runs (11 atoms, spin-polarised): from 18 s (81 k-points, light settings) to 23 s (80 k-points, light settings) on 4 vCPUs (Intel Xeon), summing to 1.7 min.", "r²SCAN single point, 11 runs (spin-polarised): from 7 s (11 atoms, 100 k-points, light settings) to 37 s (22 atoms, 96 k-points) on 16 vCPUs, summing to 3.7 min.", "r²SCAN relaxation, 2 runs (11 atoms, spin-polarised): 7 s (81 k-points, 2 steps) and 14 s (45 k-points, 5 steps) on 16 vCPUs.", "r²SCAN single point with band energies, 3 runs (11 atoms, 192 k-points, spin-polarised): from 20 s (bands at 27 k-points) to 25 s (bands at 171 k-points) on 16 vCPUs (Intel Xeon), summing to 69 s.", "Together these used 90 vCPU-minutes."]}}